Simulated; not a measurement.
{"material": "amorphous Ge₀.₆Al₀.₄O₁.₃₁N₀.₃₃ on 4H-SiC", "family": "amorphous insulators on GaN and silicon carbide", "design": {"channel": "4H-SiC", "host": "Ge", "guest": "Al", "share": 0.4, "nitrogen": 0.2}, "what": "one cell of amorphous Ge₀.₆Al₀.₄O₁.₃₁N₀.₃₃", "formula": "Al18Ge27N14O60", "method": "Quenched from the melt with the learned potential PET-MAD, which also gave the vibrations, and relaxed with its cell in r²SCAN (our DFT code). The gap with vibrations is from one snapshot, so its difference from the gap at rest is noisy. A gap is at Γ. It passes over one filled level for every 20 anions, and up to as many empty ones that are spread over fewer than ten atoms. The optical permittivity is from r²SCAN in VASP.", "check_against_measurements": {"summary": "Barriers for holes were compared with 18 photoemission values from three groups, mostly of simple oxides on GaN. A change of insulator within one group's values was 0.63 eV off, against 1.03 eV for predicting no change, but among the metal oxides alone it was hardly better than predicting no change. Barriers for electrons failed the same check (1.6 eV off, no better than no change), and oxynitrides, the interface's own dipole and the other properties are unchecked.", "properties": {"barrier for holes": {"bar": "missed, with an error in a change of 0.63 eV, where 0.5 was allowed and predicting no change gives 1.03", "least_change_taken_as_resolved": "0.65 eV"}}, "failed": {"barrier for electrons": "an error in a change of 1.63 eV, against a bar of 0.50 and 1.60 for predicting no change"}}, "known_limit": "Against 12 measured cases on GaN and SiC, ten of this method's conduction edges were within about 0.8 eV, as often high as low. MgO's was about 3 eV too low, and that of an oxide of Al and Ti 1.5 eV too high. So a change in the barrier for electrons between insulators was no better than predicting none.", "caveats": ["By our own rule, a cell is partly crystallised if its cations' strongest Bragg peak is over half a perfect crystal's. Glassy ones have 0.15 to 0.4 of it, and some lie between.", "The hybrid's gaps of these glasses can miss those of real films by about 2 eV either way. Silica's is 9.9 eV against a measured 8.9 (Afanas'ev and Stesmans, 2000), and MgO's barriers on GaN are 2.3 eV for holes and 0.1 for electrons, against a measured 1.2 and 2.8 (Supardan and colleagues, 2019)."], "quench_ps": 15.0, "partly_crystallised": false, "density_g_cm3": 3.726, "optical_permittivity_zz": 3.006, "gap_ev": {"r2scan": 3.068, "hse06": 4.117, "dielectric_dependent_pbe0": 5.692, "dielectric_dependent_pbe0_with_vibrations": 5.3}, "cations": {"Al": {"anions_around": 4.5, "median_bond_angstrom": 1.818}, "Ge": {"anions_around": 4.111, "median_bond_angstrom": 1.796}}, "largest_force_left_ev_angstrom": 0.044, "structure_from_learned_potential": {"lattice_angstrom": [[11.785, 0.0, 0.0], [0.0, 11.785, 0.0], [0.0, 0.0, 11.785]], "sites_fractional": [["O", 0.3478, 0.5818, 0.9439], ["O", 0.0258, 0.3982, 0.9457], ["O", 0.8829, 0.8246, 0.2344], ["O", 0.8054, 0.9711, 0.0054], ["Al", 0.5206, 0.7967, 0.732], ["O", 0.5792, 0.5471, 0.5773], ["Ge", 0.1399, 0.9974, 0.6144], ["O", 0.9347, 0.1136, 0.8681], ["Al", 0.4534, 0.4969, 0.4954], ["N", 0.9654, 0.7963, 0.4888], ["O", 0.6654, 0.8265, 0.0567], ["O", 0.1054, 0.7824, 0.0774], ["Ge", 0.892, 0.6736, 0.8189], ["O", 0.3835, 0.8087, 0.3285], ["Al", 0.4862, 0.3064, 0.1846], ["O", 0.5882, 0.9361, 0.394], ["Al", 0.6314, 0.3366, 0.0052], ["Al", 0.4933, 0.5662, 0.9104], ["Al", 0.4838, 0.1291, 0.9471], ["Al", 0.0442, 0.819, 0.2042], ["Ge", 0.5178, 0.3311, 0.7933], ["O", 0.2631, 0.2502, 0.6598], ["Ge", 0.8877, 0.4511, 0.6854], ["Ge", 0.0702, 0.5864, 0.3509], ["O", 0.5134, 0.2041, 0.2846], ["Al", 0.8391, 0.6889, 0.3052], ["Ge", 0.076, 0.1327, 0.174], ["O", 0.164, 0.4442, 0.7471], ["Al", 0.8847, 0.4038, 0.9214], ["O", 0.2088, 0.4054, 0.084], ["O", 0.2301, 0.2857, 0.4106], ["Ge", 0.5308, 0.225, 0.4266], ["O", 0.3807, 0.3907, 0.2406], ["N", 0.254, 0.8131, 0.8881], ["O", 0.5465, 0.4252, 0.9093], ["O", 0.7785, 0.122, 0.6924], ["Ge", 0.8718, 0.4318, 0.4289], ["Al", 0.7515, 0.8626, 0.9194], ["N", 0.8236, 0.6999, 0.6762], ["O", 0.8264, 0.7339, 0.9321], ["O", 0.8554, 0.5241, 0.823], ["O", 0.0143, 0.6726, 0.2462], ["Ge", 0.1196, 0.801, 0.4593], ["Ge", 0.2797, 0.1994, 0.516], ["N", 0.721, 0.0369, 0.2129], ["O", 0.6312, 0.3243, 0.69], ["O", 0.5508, 0.3723, 0.4639], ["N", 0.7973, 0.4284, 0.5636], ["O", 0.1584, 0.6563, 0.4478], ["O", 0.2936, 0.6081, 0.2299], ["O", 0.2479, 0.6468, 0.7115], ["Al", 0.286, 0.4061, 0.6709], ["Ge", 0.2641, 0.4684, 0.2025], ["O", 0.7922, 0.4028, 0.3044], ["O", 0.5041, 0.2424, 0.0481], ["O", 0.2218, 0.0375, 0.7405], ["O", 0.4801, 0.6187, 0.4117], ["O", 0.0279, 0.2412, 0.2581], ["N", 0.9863, 0.011, 0.625], ["O", 0.9918, 0.3541, 0.4553], ["Ge", 0.7376, 0.8293, 0.6782], ["Ge", 0.4644, 0.9279, 0.309], ["Ge", 0.2211, 0.0075, 0.3516], ["N", 0.9199, 0.5807, 0.4107], ["Ge", 0.7486, 0.4499, 0.1687], ["O", 0.239, 0.276, 0.8866], ["Al", 0.7407, 0.2405, 0.7642], ["O", 0.6042, 0.4004, 0.1531], ["O", 0.4193, 0.9009, 0.7366], ["O", 0.7291, 0.6951, 0.4103], ["O", 0.1813, 0.8557, 0.5845], ["O", 0.6615, 0.1587, 0.4534], ["O", 0.1344, 0.4594, 0.2993], ["N", 0.987, 0.0087, 0.1439], ["O", 0.4983, 0.9547, 0.1676], ["O", 0.6521, 0.2455, 0.8834], ["Ge", 0.8636, 0.9778, 0.2311], ["Ge", 0.6391, 0.6861, 0.1042], ["Ge", 0.1144, 0.5812, 0.7368], ["Ge", 0.1027, 0.7973, 0.9331], ["N", 0.9982, 0.552, 0.6346], ["O", 0.611, 0.6141, 0.9829], ["Al", 0.6059, 0.6734, 0.4896], ["Ge", 0.6969, 0.0374, 0.3723], ["O", 0.3683, 0.0251, 0.3649], ["Al", 0.4158, 0.6733, 0.2851], ["O", 0.5839, 0.0256, 0.9728], ["Al", 0.2914, 0.1751, 0.7973], ["O", 0.428, 0.185, 0.5241], ["N", 0.1905, 0.0756, 0.4932], ["O", 0.7579, 0.6106, 0.1826], ["Al", 0.0973, 0.3183, 0.3605], ["Ge", 0.3117, 0.9396, 0.8272], ["O", 0.2066, 0.0914, 0.2298], ["Al", 0.9467, 0.0153, 0.9828], ["O", 0.5978, 0.7743, 0.6051], ["N", 0.8536, 0.0138, 0.3849], ["Ge", 0.8918, 0.0441, 0.7459], ["O", 0.4192, 0.4223, 0.7358], ["O", 0.3447, 0.0598, 0.9105], ["O", 0.3222, 0.4593, 0.5384], ["O", 0.0364, 0.9239, 0.9053], ["Ge", 0.1405, 0.3177, 0.9848], ["O", 0.7631, 0.9217, 0.5657], ["O", 0.8638, 0.3303, 0.7798], ["O", 0.646, 0.8335, 0.8043], ["Ge", 0.3173, 0.6806, 0.8388], ["N", 0.1302, 0.8832, 0.3305], ["Ge", 0.6329, 0.9739, 0.102], ["Al", 0.6466, 0.4163, 0.5737], ["O", 0.4662, 0.6752, 0.7978], ["O", 0.8313, 0.9092, 0.7835], ["O", 0.0935, 0.1842, 0.0363], ["Ge", 0.901, 0.9393, 0.5113], ["O", 0.5318, 0.6845, 0.1977], ["N", 0.0461, 0.6791, 0.8401], ["N", 0.7813, 0.3891, 0.0334], ["O", 0.4483, 0.1999, 0.8117], ["Ge", 0.9156, 0.6642, 0.5543]]}, "structure_after_r2scan": {"lattice_angstrom": [[11.717, -0.199, -0.25], [-0.199, 12.014, -0.18], [-0.25, -0.18, 11.416]], "sites_fractional": [["O", 0.3484, 0.59, 0.939], ["O", 0.0271, 0.3893, 0.9824], ["O", 0.877, 0.8214, 0.2193], ["O", 0.8347, 0.9724, 0.0188], ["Al", 0.5195, 0.8037, 0.7278], ["O", 0.576, 0.5323, 0.5683], ["Ge", 0.1344, 0.0025, 0.617], ["O", 0.9431, 0.1191, 0.8665], ["Al", 0.4544, 0.4726, 0.4499], ["N", 0.9551, 0.7887, 0.4748], ["O", 0.6646, 0.8339, 0.0516], ["O", 0.1127, 0.7881, 0.0807], ["Ge", 0.8972, 0.6807, 0.8255], ["O", 0.3763, 0.7895, 0.3308], ["Al", 0.484, 0.3136, 0.1907], ["O", 0.5954, 0.9096, 0.3799], ["Al", 0.629, 0.3397, 0.0079], ["Al", 0.4867, 0.5612, 0.8887], ["Al", 0.5061, 0.1447, 0.9348], ["Al", 0.0421, 0.8331, 0.2015], ["Ge", 0.5056, 0.3455, 0.7814], ["O", 0.2626, 0.2662, 0.6629], ["Ge", 0.8876, 0.4562, 0.6936], ["Ge", 0.0699, 0.5882, 0.3473], ["O", 0.4935, 0.1967, 0.2731], ["Al", 0.8582, 0.6932, 0.3021], ["Ge", 0.0831, 0.1209, 0.1928], ["O", 0.1601, 0.4596, 0.7351], ["Al", 0.8884, 0.4099, 0.9359], ["O", 0.2336, 0.3506, 0.1153], ["O", 0.224, 0.2849, 0.4072], ["Ge", 0.5241, 0.2071, 0.4203], ["O", 0.398, 0.4045, 0.2826], ["N", 0.2681, 0.8258, 0.8928], ["O", 0.5536, 0.4258, 0.9059], ["O", 0.7725, 0.1261, 0.6932], ["Ge", 0.872, 0.4307, 0.4307], ["Al", 0.7617, 0.8711, 0.9254], ["N", 0.8204, 0.7038, 0.6829], ["O", 0.8325, 0.7443, 0.9394], ["O", 0.8714, 0.5302, 0.838], ["O", 0.0141, 0.6822, 0.247], ["Ge", 0.114, 0.7986, 0.4636], ["Ge", 0.2763, 0.207, 0.5193], ["N", 0.7072, 0.0308, 0.203], ["O", 0.6249, 0.3253, 0.6919], ["O", 0.5577, 0.3545, 0.4489], ["N", 0.7961, 0.4265, 0.5656], ["O", 0.1602, 0.6594, 0.4522], ["O", 0.2963, 0.5927, 0.2146], ["O", 0.2461, 0.6596, 0.7039], ["Al", 0.2828, 0.423, 0.6625], ["Ge", 0.2675, 0.4534, 0.2221], ["O", 0.7797, 0.3976, 0.3078], ["O", 0.5023, 0.2517, 0.0482], ["O", 0.2247, 0.0448, 0.743], ["O", 0.4951, 0.6046, 0.3901], ["O", 0.0239, 0.2346, 0.2565], ["N", 0.9811, 0.0126, 0.6197], ["O", 0.989, 0.3523, 0.4604], ["Ge", 0.7382, 0.8295, 0.6801], ["Ge", 0.4582, 0.9069, 0.3114], ["Ge", 0.2292, 0.0019, 0.363], ["N", 0.9229, 0.5713, 0.3974], ["Ge", 0.7426, 0.4605, 0.1752], ["O", 0.2189, 0.2723, 0.8868], ["Al", 0.734, 0.2404, 0.7714], ["O", 0.5959, 0.4129, 0.1564], ["O", 0.4238, 0.9094, 0.7323], ["O", 0.7506, 0.6775, 0.4409], ["O", 0.1711, 0.8618, 0.5955], ["O", 0.6487, 0.1362, 0.4498], ["O", 0.1308, 0.4586, 0.3002], ["N", 0.0008, 0.9949, 0.1567], ["O", 0.4696, 0.9403, 0.1628], ["O", 0.6485, 0.2312, 0.8943], ["Ge", 0.851, 0.9697, 0.1975], ["Ge", 0.6395, 0.692, 0.0934], ["Ge", 0.1115, 0.5951, 0.7282], ["Ge", 0.1163, 0.8105, 0.9342], ["N", 0.9845, 0.5612, 0.6318], ["O", 0.6091, 0.6165, 0.9684], ["Al", 0.6077, 0.6576, 0.495], ["Ge", 0.6961, 0.0223, 0.3648], ["O", 0.379, 0.0061, 0.3832], ["Al", 0.4198, 0.6659, 0.2714], ["O", 0.5782, 0.0238, 0.9676], ["Al", 0.2885, 0.1818, 0.8007], ["O", 0.425, 0.1916, 0.5278], ["N", 0.1932, 0.078, 0.4985], ["O", 0.7526, 0.6174, 0.1875], ["Al", 0.0897, 0.32, 0.363], ["Ge", 0.3223, 0.9504, 0.828], ["O", 0.22, 0.0908, 0.2434], ["Al", 0.9775, 0.0295, 0.9842], ["O", 0.5948, 0.7679, 0.6015], ["N", 0.8497, 0.0026, 0.3707], ["Ge", 0.8887, 0.05, 0.7411], ["O", 0.4123, 0.4507, 0.7504], ["O", 0.3586, 0.0748, 0.909], ["O", 0.334, 0.453, 0.527], ["O", 0.0597, 0.9374, 0.9035], ["Ge", 0.1348, 0.2975, 0.0007], ["O", 0.7624, 0.9161, 0.5628], ["O", 0.8559, 0.3377, 0.7907], ["O", 0.6483, 0.8415, 0.8061], ["Ge", 0.3205, 0.6934, 0.8389], ["N", 0.1319, 0.883, 0.3385], ["Ge", 0.6009, 0.9664, 0.1019], ["Al", 0.645, 0.409, 0.5684], ["O", 0.4644, 0.6845, 0.791], ["O", 0.8346, 0.9178, 0.7878], ["O", 0.0867, 0.1609, 0.0426], ["Ge", 0.897, 0.9323, 0.4995], ["O", 0.5306, 0.703, 0.1846], ["N", 0.053, 0.6916, 0.8398], ["N", 0.7782, 0.3975, 0.0399], ["O", 0.4423, 0.2162, 0.8031], ["Ge", 0.8876, 0.6639, 0.5437]]}, "run_times": ["r²SCAN and HSE06 on the channel's crystal in our DFT code (8 atoms): 8 s on 16 vCPUs (Intel Xeon).", "melt, quench and vibrations of the glass with PET-MAD, 6 runs (119 atoms): 2,184 to 2,567 s each on 4 vCPUs (AMD EPYC).", "r²SCAN relaxation of the glass in our DFT code, 6 runs (119 atoms): 237 to 521 s each on 16 vCPUs (Intel Xeon).", "levels of the glass in our DFT code, once with HSE06 and twice with dielectric-dependent PBE0, 6 runs (119 atoms): 256 to 928 s each on 16 vCPUs (AMD EPYC, Intel Xeon).", "melt and quench of the insulator on the channel with PET-MAD, 10 runs (292 atoms): 1,100 to 2,291 s each on 16 vCPUs (AMD EPYC).", "r²SCAN relaxation of the stack in our DFT code, 10 runs (388 atoms): 215 to 598 s each on 16 vCPUs (AMD EPYC, Intel Xeon)."]}